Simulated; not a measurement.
{"formula": "Ba2OS", "space_group": "R-3m", "property": "orbital make-up of the electronic states", "method": {"name": "r²SCAN+rVV10, with Löwdin's projections of the states", "program": "our DFT code", "known_error": "In our tests on 61 crystals, our DFT code and VASP agreed within 0.05 eV on a centre and 1 point on a share nine times in ten, but another choice of orbitals often changes a share by 10 to 60% of itself, and typically moves a centre by 0.1 eV, or by 0.3 for an early metal's d and 0.7 for a metal's p."}, "notes": ["Our DFT code projects the states on free atoms' orbitals, made orthogonal by Löwdin's method, and our own script averages over energy, so counts and shares are approximate.", "A shell's centre is the mean energy of the middle 80% of its filled states, over all its element's atoms, and its marks are the means around their 10% and 90% points. Its count includes its share of the bonds, so a formally empty shell has one too.", "What a shell has below the lowest energy that is counted, as in the 2s bands of N, O and F, is left out, so its count can be short.", "Energies are from the valence-band top, and states are counted down to −12 eV, or −17 for Ba 5p. A shell may have gaps between its marks, so its centre is a mean and needn't be a level. Weight in a distant band can pull a mark far out, and the centre too.", "The shares of the highest filled and the lowest empty state are means over any states that are degenerate with them. Those within 0.3 eV can differ, since a flatter band nearby can outweigh that state.", "The rest of the states lies in shells that aren't named, such as most elements' outer s, or in no orbital, as between the atoms. Most metals' empty p shells aren't projected on, so their neighbours' counts and shares take in part of that weight.", "The empty d shell of Ba is projected on for the shares, and not for the counts.", "The d shell of Ba is wide enough to take in part of the neighbours' states, so its weight in the filled states can be too high.", "These states are calculated without spin–orbit coupling, which would split Ba 5p.", "The remaining notes are on the crystal's structure and ground state.", "The gap in r²SCAN+rVV10 is typically 20 to 30% too narrow, by our tests."], "structure": {"cell": {"a": 4.184, "c": 20.736}, "sites": [["Ba", "6c", 0, 0, 0.2614], ["O", "3a", 0, 0, 0], ["S", "3b", 0, 0, 0.5]], "relaxed_in": "r²SCAN+rVV10", "starting_structure": "a calculated one from the Open Quantum Materials Database"}, "values": {"filled_shells": {"Ba 5p": {"electrons_per_atom": 6.0, "centre_eV": -11.4, "lower_mark_eV": -12.2, "upper_mark_eV": -10.6}, "O 2p": {"electrons_per_atom": 5.4, "centre_eV": -0.88, "lower_mark_eV": -1.5, "upper_mark_eV": -0.4}, "S 3p": {"electrons_per_atom": 5.5, "centre_eV": -0.81, "lower_mark_eV": -1.6, "upper_mark_eV": -0.3}}, "shares_within_0.3_eV_of_the_valence_band_top_percent": {"S 3p": 65, "O 2p": 24, "Ba 5d": 7, "the rest": 4}, "shares_within_0.3_eV_of_the_conduction_band_bottom_percent": {"Ba 5d": 96, "S 3p": 1, "O 2p": 1, "the rest": 2}, "shares_of_the_highest_filled_state_percent": {"S 3p": 75, "O 2p": 20, "Ba 5d": 2, "the rest": 3}, "shares_of_the_lowest_empty_state_percent": {"Ba 5d": 98, "the rest": 2}}, "ground_state": {"method": "r²SCAN+rVV10", "program": "our DFT code", "energy_above_hull_meV_per_atom": 85, "magnetic_order": "none"}, "notes_on_the_results": {"notes": ["The highest energy at which Ba 5p holds most of the states is −11.05 eV, and the next band begins 1.15 eV above that."]}, "run_times": {"this_property": ["Our DFT code, r²SCAN+rVV10 single point with density of states, 2 runs (4 atoms, 7×7×7 k-mesh, 16×16×16 k-mesh for the density of states): 12 to 15 s each on 16 vCPUs (Intel Xeon).", "Of these, the runs added for the analysis of the shells (methods run: r²SCAN+rVV10) used 3.2 vCPU-minutes.", "Of these, the runs added for the analysis of the band edges (methods run: r²SCAN+rVV10) used 4.0 vCPU-minutes.", "A calculation may also rest on runs that weren't added for it."]}}